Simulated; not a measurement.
{"material": "amorphous Si₇₈Ca₂₂ oxide", "family": "silicate glasses and oxynitrides", "design": {"base": "Si", "second": "Ca", "second_percent": 22, "third": null, "third_percent": 0, "fourth": null, "fourth_percent": 0, "nitrogen": 0}, "nominal_atomic_percent": {"Ca": 7.91, "O": 64.03, "Si": 28.06}, "method": "One cell of this glass, which learned potentials quenched from the melt and DFT then relaxed. One cell's values scatter about the glass's. Springs kept the hot anions from pairing. So fast a quench leaves more disorder than a real glass has, and the composition may really crystallise or unmix. VASP then calculated the cells in r²SCAN+rVV10 at one k-point, without spin. A cell counts as relaxed if no force is over 0.15 eV/Å. A learned potential proposes how the ions follow a strain or a field, and directions in which it slides are pinned. That can leave one cell's modulus a fifth too high. The moduli are Voigt's averages, an upper bound. Neighbours are counted within 1.32 times the cation's usual distance to its three nearest anions, and their means are over the cations. The mean bond length averages each kind of bond's median. The formation energy is from the elements' crystals and molecules, whose runs had their own cutoff and k-meshes, with no correction. The electrons' responses are plain r²SCAN's. The spectrum is of independent electrons on a finer mesh, with the empty bands raised by HSE06's shift. Tauc's line is fitted where α is 30,000 to 200,000 per cm, and no gap is given where it ends well below the cells' lowest transitions. The index is at 633 nm, from ε∞ in a finite field, with that spectrum's dispersion.", "check_against_measurements": {"summary": "Against measurements on dense films and bulk glasses of oxides and oxynitrides, this method's mean error, and its root-mean-square error in a change, were: density 1% low and 5% (45 cases); Young's modulus 18% low and 21% (29 cases); index 1% high and 3% (34 cases); dielectric constant κ 3% low and 37% (76 cases); Tauc gap 13% low and 23% (31 cases, and 1 with no value). Over amorphous materials of all sorts, they were 1% high and 2% for 50 bond lengths, and 1% high and 13% for 53 coordination numbers. No formation energy or thermal conductivity was compared.", "properties": {"density": {"bar": "met", "least_change_taken_as_resolved": "12%"}, "Young's modulus": {"bar": "missed, with an error in a change of 21% (23% among films), against a bar of 11% and 64% for predicting no change", "least_change_taken_as_resolved": "26%"}, "refractive index": {"bar": "missed, with an error in a change of 4.1% among films, against a bar of 3.5% and 19% for predicting no change", "least_change_taken_as_resolved": "7%"}, "dielectric constant κ": {"bar": "missed, with an error in a change of 37% (45% among films), against a bar of 15% and 90% for predicting no change", "least_change_taken_as_resolved": "45%"}, "Tauc gap": {"bar": "missed, with an error in a change of 23%, against a bar of 9% and 39% for predicting no change", "least_change_taken_as_resolved": "26%"}, "mean bond length": {"bar": "missed, with an error in a change of 2.7% among films, against a bar of 2% and 22% for predicting no change", "least_change_taken_as_resolved": "4%"}, "mean coordination number": {"bar": "missed, with an error in a change of 13% (15% among films), against a bar of 10% and 69% for predicting no change", "least_change_taken_as_resolved": "17%"}}}, "atoms_in_the_cell": {"Ca": 8, "O": 64, "Si": 28}, "density_g_per_cm3": 2.401, "youngs_modulus_gpa": 69.513, "mean_coordination": 4.389, "mean_bond_length_angstrom": 1.834, "formation_energy_ev_per_atom": -3.076, "static_dielectric_constant": 5.204, "refractive_index": 1.522, "tauc_gap_ev": 7.019, "bulk_modulus_gpa": 41.856, "shear_modulus_gpa": 28.415, "electronic_dielectric_constant": 2.288, "hse06_gap_between_levels_at_gamma_ev": 6.005, "failures": [], "structure_from_the_learned_potential": {"cubic_cell_side_angstrom": 11.43, "positions_angstrom": {"Ca": [[0.439, 5.782, 11.208], [4.473, 7.463, 6.685], [2.201, 5.222, 3.562], [10.258, 5.521, 4.666], [9.523, 2.595, 9.784], [11.161, 0.429, 8.414], [3.004, 6.793, 9.448], [0.179, 2.803, 6.059]], "O": [[7.878, 9.149, 4.086], [3.721, 8.806, 8.469], [1.241, 9.395, 2.809], [8.704, 7.5, 8.711], [3.2, 2.524, 2.41], [1.797, 4.723, 9.904], [3.285, 4.38, 5.593], [2.313, 10.831, 4.725], [10.388, 3.007, 1.71], [8.676, 11.366, 4.983], [2.853, 2.332, 9.228], [7.046, 8.417, 10.518], [3.913, 9.247, 3.35], [2.316, 1.357, 0.164], [2.722, 6.364, 7.33], [2.977, 11.313, 2.21], [0.927, 7.576, 9.902], [4.53, 4.684, 2.218], [10.476, 9.6, 4.231], [1.441, 10.119, 8.965], [5.9, 7.575, 4.026], [0.237, 2.573, 9.107], [0.453, 3.711, 3.751], [10.264, 0.643, 10.679], [11.24, 9.656, 10.984], [5.634, 3.966, 9.377], [9.25, 7.17, 11.321], [4.987, 3.045, 4.294], [9.774, 4.074, 6.194], [3.563, 11.242, 9.742], [7.221, 5.819, 10.277], [10.493, 8.091, 2.078], [1.675, 3.874, 7.442], [9.903, 4.417, 11.042], [10.665, 9.238, 8.456], [0.882, 1.414, 2.395], [9.02, 9.176, 6.481], [8.375, 6.59, 4.597], [7.554, 3.592, 7.592], [7.436, 1.749, 0.046], [5.804, 2.371, 1.941], [5.198, 6.456, 8.617], [6.557, 1.638, 8.949], [10.304, 1.727, 4.059], [5.089, 2.879, 6.974], [8.068, 1.404, 2.734], [9.874, 5.639, 1.931], [0.886, 0.723, 6.535], [4.473, 7.206, 1.823], [3.464, 6.899, 4.388], [4.817, 1.671, 10.942], [8.228, 10.075, 8.862], [8.018, 2.378, 5.256], [9.528, 1.834, 7.495], [6.37, 10.983, 10.523], [2.356, 5.752, 1.196], [7.847, 7.421, 2.14], [7.978, 3.809, 1.512], [0.943, 5.533, 5.503], [3.116, 1.74, 5.612], [8.683, 10.15, 0.08], [3.213, 11.017, 7.161], [4.623, 5.712, 11.082], [10.551, 10.724, 1.762]], "Si": [[2.601, 10.17, 3.292], [7.358, 2.313, 1.593], [0.397, 9.031, 9.617], [3.351, 1.29, 10.348], [9.12, 8.954, 8.077], [6.157, 3.031, 8.176], [3.959, 5.817, 1.152], [9.034, 9.802, 4.969], [4.131, 2.989, 5.676], [9.504, 4.229, 1.13], [2.112, 5.169, 6.522], [7.507, 7.595, 3.761], [2.354, 1.291, 1.772], [3.051, 10.227, 8.575], [9.298, 7.152, 1.522], [8.722, 1.35, 4.229], [7.57, 9.939, 10.365], [5.679, 5.534, 9.797], [11.255, 2.486, 2.958], [1.601, 3.403, 9.036], [2.348, 0.354, 6.033], [11.056, 9.5, 2.71], [4.4, 7.692, 3.381], [10.2, 10.766, 0.147], [4.657, 3.151, 2.717], [8.73, 2.952, 6.64], [8.053, 7.187, 10.19], [6.262, 1.156, 10.474]]}}, "structure_relaxed_by_dft": {"cubic_cell_side_angstrom": 11.38, "positions_angstrom": {"Ca": [[0.453, 5.775, 11.205], [4.512, 7.462, 6.678], [2.189, 5.176, 3.526], [10.24, 5.528, 4.682], [9.486, 2.617, 9.708], [11.081, 0.393, 8.377], [3.029, 6.781, 9.421], [0.171, 2.77, 6.095]], "O": [[7.851, 9.093, 4.032], [3.763, 8.783, 8.456], [1.249, 9.384, 2.747], [8.661, 7.422, 8.66], [3.173, 2.559, 2.374], [1.785, 4.72, 9.879], [3.283, 4.397, 5.571], [2.303, 10.81, 4.668], [10.366, 2.999, 1.741], [8.596, 11.3, 4.986], [2.856, 2.359, 9.158], [6.99, 8.327, 10.477], [3.922, 9.229, 3.331], [2.261, 1.397, 0.142], [2.752, 6.387, 7.303], [3.014, 11.286, 2.157], [0.946, 7.539, 9.877], [4.557, 4.684, 2.214], [10.445, 9.573, 4.226], [1.445, 10.059, 8.903], [5.866, 7.522, 4.037], [0.236, 2.565, 9.014], [0.469, 3.67, 3.804], [10.171, 0.652, 10.611], [11.204, 9.639, 10.945], [5.583, 3.916, 9.346], [9.232, 7.135, 11.263], [4.956, 3.017, 4.278], [9.727, 4.066, 6.174], [3.539, 11.222, 9.692], [7.217, 5.729, 10.248], [10.444, 8.068, 2.078], [1.653, 3.928, 7.4], [9.882, 4.392, 11.002], [10.602, 9.186, 8.439], [0.889, 1.382, 2.421], [8.966, 9.099, 6.446], [8.345, 6.545, 4.565], [7.508, 3.568, 7.577], [7.399, 1.721, 0.034], [5.777, 2.336, 1.938], [5.229, 6.415, 8.567], [6.486, 1.58, 8.896], [10.253, 1.69, 4.073], [5.048, 2.843, 6.942], [8.041, 1.361, 2.712], [9.848, 5.616, 1.936], [0.855, 0.681, 6.516], [4.486, 7.207, 1.794], [3.417, 6.869, 4.33], [4.782, 1.674, 10.919], [8.147, 9.992, 8.817], [7.953, 2.382, 5.216], [9.474, 1.808, 7.431], [6.3, 10.897, 10.498], [2.364, 5.735, 1.204], [7.786, 7.359, 2.106], [7.946, 3.782, 1.513], [0.958, 5.608, 5.461], [3.039, 1.768, 5.594], [8.629, 10.076, 0.08], [3.216, 10.964, 7.106], [4.617, 5.685, 11.027], [10.472, 10.705, 1.762]], "Si": [[2.611, 10.149, 3.242], [7.328, 2.279, 1.581], [0.402, 8.989, 9.584], [3.321, 1.319, 10.293], [9.065, 8.886, 8.04], [6.111, 2.987, 8.143], [3.97, 5.808, 1.149], [8.988, 9.745, 4.943], [4.092, 2.985, 5.652], [9.476, 4.202, 1.141], [2.115, 5.212, 6.48], [7.465, 7.539, 3.73], [2.344, 1.306, 1.75], [3.056, 10.192, 8.53], [9.258, 7.122, 1.518], [8.666, 1.326, 4.22], [7.502, 9.856, 10.328], [5.673, 5.479, 9.755], [11.216, 2.456, 2.993], [1.591, 3.419, 8.98], [2.321, 0.348, 5.995], [11.01, 9.484, 2.697], [4.382, 7.669, 3.359], [10.131, 10.73, 0.145], [4.645, 3.146, 2.701], [8.673, 2.944, 6.599], [8.024, 7.114, 10.145], [6.211, 1.122, 10.434]]}}, "run_times": ["melt and quench on the learned potential PET-MAD-S 1.6 (with VASP's single points, to correct its pressure), 6 runs (100 atoms): 4,132 to 8,112 s each on 4 vCPUs (AMD EPYC, Intel Xeon).", "r²SCAN+rVV10 relaxation in VASP, 6 runs (100 atoms): 493 to 1,715 s each on 16 vCPUs (AMD EPYC, Intel Xeon).", "r²SCAN response to a field in VASP, 4 runs (100 atoms): 1,079 to 2,523 s each on 16 vCPUs (AMD EPYC, Intel Xeon).", "r²SCAN response to a field in VASP (again, by damped steps, as the Born charges had missed their sum rule), 3 runs (100 atoms): 2,355 to 3,127 s each on 16 vCPUs (AMD EPYC).", "r²SCAN+rVV10 force constants in VASP, 4 runs (100 atoms): 554 to 957 s each on 16 vCPUs (AMD EPYC).", "r²SCAN+rVV10 elastic constants in VASP, 6 runs (100 atoms): 883 to 1,369 s each on 16 vCPUs (AMD EPYC, Intel Xeon).", "HSE06 levels in VASP, 4 runs (100 atoms): 143 to 207 s each on 16 vCPUs (AMD EPYC, Intel Xeon).", "r²SCAN optical spectrum in VASP, 4 runs (100 atoms): 477 to 852 s each on 16 vCPUs (AMD EPYC)."]}